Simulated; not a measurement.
{"what": "The passage of one Rh atom through monolayer 1H-MoS₂ with a vacancy of one Mo and three of its S neighbours (cut from the upper face).", "series": ["Metals through monolayer 1H-MoS₂ with a vacancy of one Mo and three of its S neighbours (cut from the upper face) (the metal changes)", "Rh through openings in monolayer 1H-MoS₂ (the opening changes)"], "method": "Plane-wave PAW DFT in our DFT code, with a smooth cutoff about 450 eV, Gaussian smearing of 0.01 eV, a dipole correction and a search for lower electronic states at each minimum and top. Structures, and every value that names no other method, are from r²SCAN+rVV10 on Γ alone, at its own lattice constant. The values of HSE06+rVV10, rev-vdW-DF2, RPBE are single points at those structures, and not their own minima or saddles. HSE06's rVV10 has our DFT code's own fitted damping. RPBE has no dispersion. Each value under energies includes the change that r²SCAN+rVV10 gave on a Γ-centred 3×3 k-mesh. The periodic cell is neutral, with one guest, and the sheet free-standing, with no substrate, metal film or field. Energies are static, with no zero-point or thermal terms, and with collinear spin and no spin–orbit coupling.", "search": "The learned potential PET-MAD-S 1.6 proposed the structures: it dropped the atom on up to ten spots of each face (or of one, where they're alike) and put it at 16 random places in the sheet, all within 2.4 Å of the defect's middle. The minima and tops given here were then relaxed in r²SCAN+rVV10, with every atom free and the cell fixed, the tops by a climbing elastic band. The atom was also dropped into the widest channel in r²SCAN+rVV10 itself. The path is the lowest over all those hops, which may be joined through copies by symmetry. Hops that looked far lower than the highest weren't climbed. No path was tried on which the atom stays behind in place of one of the sheet's, so a lower route may exist.", "lab_check": "The barriers are unchecked, as we found no measured one for a metal's passage through a known opening. Against related measurements, mostly on supported sheets or bulk crystals, r²SCAN+rVV10 missed two of our marks. Taking a top under the free atom's energy plus 0.3 eV as passable, it gave 4 of 5 reported outcomes (3 of them inferred with DFT's help), but not the only one that was blocked, Au at bilayer silica. For K on graphene it gave a binding 46% (0.46 eV) stronger, and a height just over 7% lower, than those on graphite, against marks of 25% and 7%. It met our marks on 6 bond lengths in graphene's holes (1.2% off on average; 4 are EXAFS fits of N-doped carbon powders) and on adatoms' sites and magnetism (5 of 6 right, but not Co's site).", "known_errors": "The search can miss a lower path or minimum. A second one, with other random starts and twice the effort, moved 5 of 58 random cases' barriers by over 0.1 eV: one down by 0.4 eV (53%), and four up by 8 to 14%. Another learned potential led DFT to a barrier over 0.1 eV lower in 2 of 27 (by 4 to 5%), and to such a deeper minimum in 1 of 28 (by 7% of its binding). Cells about twice as large moved 10 barriers by 0.05 eV on average (1.5% of their mean, but 45% of the smallest), and their binding energies by up to 7%, though the cases that depend most on the k-mesh weren't among them. In 4 cases VASP, on the same structures, differed by up to 0.02 eV in the barrier (at most 8%) and up to 0.13 eV in the binding energy (29% of that one).", "definitions": "A minimum counts if the guest has pulled none of the sheet's atoms from its place and lies within 3.2 Å of the defect's axis, or else only where no other was found. A landing is the lowest such one that an atom dropped from that side relaxed into, which can lie within the sheet, or at which the proposed paths stopped at over 2.1 Å from the middle on that side, if the way from there has the same top. A barrier is the path's top over that landing, so it leaves out the energy to get away again afterwards. The binding energy is the free atom's and the empty sheet's, less that of the deepest minimum that counts, which needn't lie on the path. A height is over the sheet's middle plane, as that lies about the atom. The solid metal is fcc Rh.", "doubts": ["Some of these results are doubtful; see the notes after them."], "empty_sheet": {"cell": "Mo26S51", "unstrained_lattice_constant_A": 3.172, "faces_are_alike": false, "widest_straight_channel_radius_to_the_nuclei_A": 1.73, "cell_moment_muB": {"r²SCAN+rVV10": 0.0, "HSE06+rVV10": 0.0, "rev-vdW-DF2": 0.0, "RPBE": 0.0}, "highest_filled_and_lowest_empty_level_from_the_upper_vacuum_eV": {"r²SCAN+rVV10": [-5.88, -4.88], "HSE06+rVV10": [-6.18, -4.74]}, "about": "This is the lowest form that was found from starts near the plain cut. One whose atoms have hopped to other sites could be lower.", "largest_move_as_the_opening_relaxed_A": 2.43, "rebuilt": "Its lowest form that was found, which is used here, has moved one S from a height of -1.6 to 0.8 Å."}, "free_atom_moment_muB": {"r²SCAN+rVV10": 3.0, "HSE06+rVV10": 3.0, "rev-vdW-DF2": 3.0, "RPBE": 3.0}, "outcome": "In r²SCAN+rVV10 the cell's moment is 1 μB at the upper landing and 3 at the top, so the barrier assumes that the spin changes freely on the way. In r²SCAN+rVV10 the opening holds the atom 3.7 eV more tightly than the perfect sheet does, so getting away costs more than passing.", "energies": {"barrier_from_above_eV": {"r²SCAN+rVV10": 0.15, "HSE06+rVV10": 0.23, "rev-vdW-DF2": 0.12, "RPBE": 0.09}, "barrier_from_below_eV": {"r²SCAN+rVV10": 0.1, "HSE06+rVV10": 0.18, "rev-vdW-DF2": 0.02, "RPBE": 0.03}, "binding_energy_eV": {"r²SCAN+rVV10": 6.67, "HSE06+rVV10": 6.24, "rev-vdW-DF2": 6.97, "RPBE": 5.93}, "top_over_the_free_atom_eV": {"r²SCAN+rVV10": -6.51, "HSE06+rVV10": -6.01, "rev-vdW-DF2": -6.85, "RPBE": -5.84}, "deepest_minimum_over_the_solid_metal_eV": {"r²SCAN+rVV10": -0.88}, "top_over_the_solid_metal_eV": {"r²SCAN+rVV10": -0.73}, "deepest_minimum_over_an_adatom_on_the_perfect_sheet_eV": {"r²SCAN+rVV10": -3.68, "HSE06+rVV10": -3.6, "rev-vdW-DF2": -3.69, "RPBE": -3.58}, "top_over_an_adatom_on_the_perfect_sheet_eV": {"r²SCAN+rVV10": -3.53, "HSE06+rVV10": -3.37, "rev-vdW-DF2": -3.56, "RPBE": -3.49}}, "agreement": {"barrier_from_above": "The 4 functionals span 0.14 eV (93% of r²SCAN+rVV10's value), and agree on the sign.", "binding_energy": "The 4 functionals span 1.04 eV (16% of r²SCAN+rVV10's value), and agree on the sign.", "top_over_the_free_atom": "The 4 functionals span 1.01 eV (16% of r²SCAN+rVV10's value), and agree on the sign."}, "landing_from_above": {"height_A": 0.02, "nearest_neighbours_A": {"S": [2.27, 2.27, 2.3], "Mo": [2.77, 2.78]}, "guest_hirshfeld_moment_muB": 0.04, "guest_bader_charge_e": 0.04, "largest_move_of_a_sheet_atom_A": 0.45, "cell_moment_muB": {"r²SCAN+rVV10": 1.0, "HSE06+rVV10": 1.0, "rev-vdW-DF2": 1.0, "RPBE": 1.0}, "highest_filled_and_lowest_empty_level_from_the_upper_vacuum_eV": {"r²SCAN+rVV10": [-5.76, -5.34], "HSE06+rVV10": [-6.05, -5.12]}}, "landing_from_below": {"height_A": -0.38, "nearest_neighbours_A": {"S": [2.27, 2.27, 2.28], "Mo": [2.89, 2.89]}, "guest_hirshfeld_moment_muB": 0.33, "guest_bader_charge_e": 0.01, "largest_move_of_a_sheet_atom_A": 0.74, "cell_moment_muB": {"r²SCAN+rVV10": 3.0, "HSE06+rVV10": 3.0, "rev-vdW-DF2": 1.0, "RPBE": 3.0}, "highest_filled_and_lowest_empty_level_from_the_upper_vacuum_eV": {"r²SCAN+rVV10": [-5.74, -5.43], "HSE06+rVV10": [-6.09, -5.3]}}, "top_of_the_path": {"height_A": -0.18, "nearest_neighbours_A": {"S": [2.28, 2.28, 2.29], "Mo": [3.09, 3.09, 3.11, 3.11, 3.13, 3.13]}, "guest_hirshfeld_moment_muB": 0.41, "guest_bader_charge_e": 0.0, "largest_move_of_a_sheet_atom_A": 0.67, "cell_moment_muB": {"r²SCAN+rVV10": 3.0, "HSE06+rVV10": 1.0, "rev-vdW-DF2": 1.0, "RPBE": 1.0}, "highest_filled_and_lowest_empty_level_from_the_upper_vacuum_eV": {"r²SCAN+rVV10": [-5.74, -5.47], "HSE06+rVV10": [-5.95, -5.26]}, "energy_of_bending_the_sheet_alone_eV": 1.47}, "path": {"about": "From above to below, in r²SCAN+rVV10, without the finer mesh. Energies count from the landing from above, and the images' include the smearing's entropy.", "steps": [{"minimum_eV": 0.0, "height_A": 0.02, "nearest_neighbours_A": {"S": [2.27, 2.27, 2.3], "Mo": [2.77, 2.78]}}, {"hop": "climbed", "top_eV": 0.16, "images_height_A": [0.02, -0.03, -0.18, -0.35, -0.38], "images_eV": [0.0, 0.06, 0.16, 0.1, 0.07], "images_cell_moment_muB": [1.0, 1.0, 3.0, 3.0, 3.0]}, {"minimum_eV": 0.07, "height_A": -0.38, "nearest_neighbours_A": {"S": [2.27, 2.27, 2.28], "Mo": [2.89, 2.89]}}], "crosses_this_far_from_the_axis_A": 0.4}, "structures": {"about": "Cartesian positions in Å, from r²SCAN+rVV10, of the guest and of 24 of the sheet's atoms about its way.", "cell": [[14.276, 8.242, 0.0], [-14.276, 8.242, 0.0], [0.0, 0.0, 17.0]], "empty": ["Mo 3.17 0.05 -0.02", "S 4.70 -0.86 1.54", "S 4.72 -0.91 -1.57", "S -3.02 1.74 1.44", "S -3.20 1.85 -1.69", "S 1.18 -0.68 0.83", "Mo -1.60 2.76 -0.19", "S 0.07 1.60 -1.20", "S -1.56 4.50 1.46", "Mo 1.65 2.79 -0.08", "S 3.13 1.86 1.53", "S 3.20 1.80 -1.61", "S 1.57 4.56 1.51", "S 1.64 4.57 -1.62", "Mo -1.59 -2.82 -0.08", "S -0.04 -3.64 1.53", "S 0.04 -3.67 -1.61", "Mo 1.54 -2.77 -0.02", "S 3.09 -3.64 1.54", "S 3.15 -3.63 -1.57", "S -3.16 -3.64 1.51", "S -4.68 -0.89 1.46", "Mo -3.19 0.00 -0.19", "S -1.35 -0.86 -1.20"], "landing_from_above": ["Rh -0.38 0.22 0.00", "Mo 3.14 0.02 0.01", "S 4.70 -0.86 1.57", "S 4.70 -0.92 -1.55", "S -2.96 1.71 1.42", "S -3.18 1.84 -1.69", "S 1.29 -0.74 1.25", "Mo -1.52 2.74 -0.19", "S 0.06 1.76 -1.61", "S -1.53 4.48 1.45", "Mo 1.56 2.74 -0.13", "S 3.07 1.85 1.53", "S 3.17 1.77 -1.60", "S 1.54 4.51 1.49", "S 1.63 4.57 -1.64", "Mo -1.59 -2.72 -0.13", "S -0.07 -3.59 1.53", "S 0.06 -3.63 -1.60", "Mo 1.55 -2.73 0.01", "S 3.10 -3.64 1.57", "S 3.15 -3.61 -1.55", "S -3.14 -3.59 1.49", "S -4.64 -0.92 1.45", "Mo -3.14 -0.05 -0.19", "S -1.50 -0.93 -1.61"], "landing_from_below": ["Rh 0.24 -0.14 -0.30", "Mo 3.11 -0.01 0.04", "S 4.72 -0.87 1.58", "S 4.67 -0.92 -1.53", "S -3.02 1.75 1.45", "S -3.20 1.85 -1.69", "S 1.44 -0.83 1.50", "Mo -1.58 2.71 -0.18", "S 0.05 1.72 -1.60", "S -1.55 4.47 1.45", "Mo 1.56 2.73 -0.11", "S 3.09 1.84 1.53", "S 3.15 1.75 -1.59", "S 1.54 4.51 1.48", "S 1.61 4.55 -1.64", "Mo -1.58 -2.72 -0.11", "S -0.05 -3.59 1.53", "S 0.06 -3.61 -1.59", "Mo 1.57 -2.68 0.04", "S 3.12 -3.65 1.58", "S 3.14 -3.59 -1.53", "S -3.14 -3.59 1.48", "S -4.65 -0.89 1.45", "Mo -3.13 0.02 -0.18", "S -1.46 -0.90 -1.60"], "top_of_the_path": ["Rh -0.02 0.01 -0.16", "Mo 3.09 0.00 0.03", "S 4.70 -0.87 1.58", "S 4.67 -0.92 -1.53", "S -2.98 1.72 1.44", "S -3.16 1.83 -1.68", "S 1.37 -0.79 1.46", "Mo -1.53 2.70 -0.17", "S 0.05 1.74 -1.65", "S -1.52 4.47 1.45", "Mo 1.54 2.72 -0.12", "S 3.07 1.84 1.52", "S 3.14 1.76 -1.59", "S 1.54 4.51 1.48", "S 1.61 4.56 -1.64", "Mo -1.59 -2.69 -0.12", "S -0.06 -3.58 1.52", "S 0.05 -3.60 -1.59", "Mo 1.55 -2.68 0.03", "S 3.10 -3.64 1.58", "S 3.14 -3.58 -1.53", "S -3.14 -3.59 1.48", "S -4.63 -0.92 1.45", "Mo -3.10 -0.03 -0.17", "S -1.48 -0.91 -1.65"]}, "notes_on_the_results": {"doubts": ["The top is a crossing of two electronic states, and not a smooth saddle. Other functionals would put that crossing elsewhere, so their single points there are probably too low."]}, "run_times": ["relaxation with r²SCAN+rVV10 in our DFT code (3 atoms): 6 s on 8 vCPUs (AMD EPYC).", "starting structures, relaxed by the learned potential PET-MAD-S 1.6 (77 atoms): 66 s on 4 vCPUs (AMD EPYC).", "r²SCAN+rVV10 relaxations in our DFT code, with searches for lower electronic states, 31 runs (77 to 78 atoms): 94 to 953 s each on 16 vCPUs (AMD EPYC).", "a search for resting places and paths, by the learned potential PET-MAD-S 1.6 (78 atoms): 176 s on 8 vCPUs (Intel Xeon).", "r²SCAN+rVV10 climbing elastic band in our DFT code, with a search for lower electronic states at its top (78 atoms): 3,659 s on 16 vCPUs (AMD EPYC).", "single points in our DFT code, with searches for lower electronic states, by r²SCAN+rVV10, rev-vdW-DF2, RPBE, 5 runs (1 to 78 atoms): 60 to 1,555 s each on 16 vCPUs (AMD EPYC).", "HSE06+rVV10 single point in our DFT code, started from r²SCAN+rVV10's, with searches for lower electronic states, 5 runs (1 to 78 atoms): 14 to 110 s each on one H200.", "single points in our DFT code, with searches for lower electronic states, by r²SCAN+rVV10 (77 atoms): 358 s on 16 vCPUs (AMD EPYC).", "r²SCAN+rVV10 relaxation of the solid metal in our DFT code (1 atoms): 10 s on 8 vCPUs (AMD EPYC)."]}